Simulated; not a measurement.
{"formula": "Ta4AlC3", "space_group": "P6_3/mmc", "property": "the optical frequencies, with the atoms that move in each", "method": {"name": "lattice dynamics at Γ, starting from the crystal as relaxed in PBE+D3", "program": "our DFT code", "run_in": "PBE+D3", "as_run": ["Our DFT code calculated the vibrations at Γ by perturbation theory in PBE+D3, for the relaxed crystal."], "in_general": "The harmonic frequencies at the zone centre of the primitive cell are calculated in the ground state's own method and magnetic order, for a metal or an insulator. They leave out the longitudinal shift, anharmonicity and the rest of the zone, so they can't show that a crystal is stable. Against 15 or more crystals' measurements, r²SCAN's and HSE06's highest frequency was typically 2 or 3% off, more if soft. Our DFT code gives the force constants, or VASP the forces on displaced atoms, from which our own scripts take them. The scripts impose the crystal's symmetry and the acoustic sum rule, and find the modes.", "caveats": ["Two forms have this group. This is β, with some Ta in trigonal prisms of C, and α is calculated apart."]}, "notes": ["Our DFT code calculated the vibrations at Γ by perturbation theory in PBE+D3, for the relaxed crystal."], "structure": {"cell": {"a": 3.078, "c": 24.473}, "sites": [["Ta", "4f", "1/3", "2/3", 0.0548], ["Ta", "4f", "1/3", "2/3", 0.6597], ["Al", "2c", "1/3", "2/3", 0.25], ["C", "2a", 0, 0, 0], ["C", "4e", 0, 0, 0.1104]], "relaxed_in": "PBE+D3", "starting_structure": "a calculated one from the Materials Project"}, "values": {"lowest_optical_vibration_at_Γ_in_cm⁻¹": 42, "highest_vibration_at_Γ_without_the_longitudinal_shift_in_cm⁻¹": 727}, "notes_on_the_results": {"notes": ["Optical vibrations at Γ in cm⁻¹, each with the element that has the largest share of its kinetic energy: 42 (×2, 95% Ta), 48 (×2, 92% Ta), 63 (95% Ta), 73 (×2, 97% Ta), 96 (92% Ta), 100 (×2, 95% Ta), 109 (×2, 99% Ta), 130 (98% Ta), 131 (×2, 98% Ta), 134 (×2, 100% Ta), 166 (96% Ta), 184 (99% Ta), 190 (×2, 93% Al), 190 (×2, 92% Al), 206 (99% Ta), 212 (100% Ta), 357 (93% Al), 359 (93% Al), 572 (95% C), 575 (×2, 96% C), 575 (×2, 96% C), 576 (95% C), 636 (×2, 98% C), 636 (×2, 98% C), 648 (×2, 97% C), 649 (×2, 97% C), 663 (98% C), 663 (98% C), 726 (99% C), 727 (99% C).", "Each element's frequency in cm⁻¹, if one of its atoms moved in every primitive cell, all in step, with the other atoms held, as a root mean square over sites and directions: Ta 149, Al 251 and C 624. That leaves out the forces between an atom and its own copies, the nearest 3.1 Å away, so an atom that moved alone could be far faster. The root mean square of all the frequencies at Γ, with the three acoustic ones as zero, is 406 cm⁻¹."]}, "run_times": {"this_calculation": ["Our DFT code, PBE+D3 DFPT Γ-point phonons with their ground state (16 atoms, 512 k-points): 2.1 min on 16 vCPUs (AMD EPYC)."]}}